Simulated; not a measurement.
{"formula": "Ca2ScTaN4", "space_group": "P2/m", "property": "dielectric response", "method": {"name": "r²SCAN perturbation theory, at 0 K", "program": "dft", "known_error": "In our tests against measurements, in r²SCAN, electronic permittivities were typically 5% off (81 crystals)."}, "notes": ["The values leave out spin–orbit coupling."], "caution": "Some of these results are doubtful; see the notes after them.", "structure": {"cell": {"a": 5.597, "b": 3.223, "c": 5.823, "beta": 108.54}, "sites": [["Ca", "1a", 0, 0, 0], ["Ca", "1e", 0.5, 0.5, 0], ["Sc", "1f", 0, 0.5, 0.5], ["Ta", "1g", 0.5, 0, 0.5], ["N", "2m", 0.2542, 0, 0.7099], ["N", "2n", 0.2752, 0.5, 0.2894]], "relaxed_in": "r²SCAN", "starting_structure": "a calculated one from the Alexandria database"}, "values": {"static_permittivity": null, "electronic_permittivity": null, "ionic_permittivity": null, "refractive_index": null, "principal_refractive_indices": null, "birefringence": null, "reflectance_below_the_gap": null, "electronic_polarisability_Å3_per_formula_unit": null, "static_permittivity_tensor": null, "electronic_permittivity_tensor": null, "born_charges_e": null, "infrared_active_frequencies_cm-1": null, "permittivity_that_each_adds": null, "other_optical_frequencies_cm-1": null, "highest_polar_longitudinal_frequency_cm-1": null}, "ground_state": {"method": "r²SCAN", "program": "dft", "energy_above_hull_meV_per_atom": 24, "magnetic_order": "none"}, "notes_on_the_results": {"notes": ["The numbers that follow are only as calculated, and are too unsure to count as results. In r²SCAN the least direct gap is only 0.27 eV, under our limit of 0.3 eV, below which the response to a field may not be converged.", "Electronic permittivity ε∞, with the ions held: 9.85 along b, and from 7.70 to 9.33 in the plane of a and c, with a mean of 8.96. Well below the gap and above the vibrations, the mean gives a refractive index of 2.993, and the birefringence is 0.363. The least direct gap is only 0.27 eV in r²SCAN, whose gaps are usually too narrow, so the electronic permittivity and the figures that grow with it may be too large. In our tests r²SCAN's ε∞ was 7% above measurement in GaAs, but 29% in Cu₂O, whose band edge has d states.", "Born charges in e, as means over directions: Ca1 +2.92 (principal values +2.32, +2.80 and +3.64), Ca2 +2.52 (principal values +1.74, +2.17 and +3.67), Sc +3.69 (principal values +1.97, +3.94 and +5.17), Ta +7.07 (principal values +4.37, +7.71 and +9.13), N1 −3.94 (principal values −5.09, −3.44 and −3.27), N2 −4.17 (principal values −5.34, −4.02 and −3.14).", "The static permittivity is too unsure to count as a result. A vibration at Γ is imaginary, at 171i cm⁻¹, so in r²SCAN the crystal would distort, unless zero-point motion or heat holds it. The ions' response holds only at a minimum. Moving the atoms along the vibration at 171i cm⁻¹ would lower the space group to P2. From the electrons and the real vibrations alone, the static permittivity would be 38.7 along b, and from 35.0 to 120 in the plane of a and c, with a mean of 64.7. That leaves out a polar vibration that came out imaginary or at zero, so a real crystal's value may be far higher for a field along that vibration's dipole.", "Optical vibrations at Γ, without the longitudinal shift, run from 171i to 675 cm⁻¹, and number 21. The lowest optical vibration's kinetic energy is 46% N and 40% Ta, and the highest one's 100% N. With the field that a long polar wave brings, the polar vibrations reach 644 cm⁻¹ at most, so the highest frequency is still the 675 of one that isn't polar.", "By site, the lowest vibration's kinetic energy is 43% N2 and 40% Ta.", "The remaining notes are on the crystal's structure and ground state.", "In r²SCAN, a gap as narrow as this crystal's is often half the real one, or less."]}, "run_times": {"this_property": ["r²SCAN DFPT Γ-point phonons, permittivity and Born charges with their ground state (8 atoms, 384 k-points, further k-points of its own for the field's response): 99 s on 16 vCPUs (AMD EPYC)."]}}